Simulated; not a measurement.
{"formula": "V2GeC", "space_group": "P6_3/mmc", "property": "the elastic constants, and the bulk, shear and Young's moduli", "method": {"name": "small strains, starting from the crystal as relaxed in r²SCAN+D3", "program": "our DFT code", "run_in": "r²SCAN+D3", "as_run": ["Our DFT code strained the relaxed crystal, in r²SCAN+D3."], "in_general": "The cell is strained slightly along each independent direction, its atoms are relaxed, and the elastic constants are read from the stresses, in the ground state's own method and magnetic order. The moduli are Hill's means for a dense polycrystal at 0 K. They say how a perfect crystal gives at first, and nothing of when it yields or breaks. Our DFT code, VASP or ABINIT gives the forces and stresses, and our own scripts fit the constants to them. Outside our DFT code they also relax the atoms, and they correct VASP's stress for its cutoff."}, "notes": ["Our DFT code strained the relaxed crystal, in r²SCAN+D3."], "structure": {"cell": {"a": 2.984, "c": 11.977}, "sites": [["V", "4f", "1/3", "2/3", 0.5893], ["Ge", "2c", "1/3", "2/3", 0.25], ["C", "2a", 0, 0, 0]], "relaxed_in": "r²SCAN+D3", "starting_structure": "a calculated one from the Materials Project"}, "values": {"bulk_modulus_in_GPa": 206, "shear_modulus_in_GPa": 114, "Young's_modulus_in_GPa": 288}, "notes_on_the_results": {"notes": ["Elastic constants in GPa (atoms relaxed under strains of about 2%, x along a and y in the plane of a and b): C₁₁ = 314, C₁₂ = 139, C₁₃ = 158, C₃₃ = 322, C₄₄ = 176.", "A polycrystal, by Hill's mean: bulk modulus 206 GPa, shear modulus 114 GPa, Young's modulus 288 GPa, Poisson's ratio 0.27."]}, "run_times": {"this_calculation": ["Our DFT code, r²SCAN+D3 relaxation in a fixed cell for the elastic constants, 4 runs (8 atoms, 3,174 k-points): from 15 s (4 steps) to 1.7 min (5 steps) on 16 vCPUs, summing to 3.9 min."]}}